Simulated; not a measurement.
{"formula": "Cu12GaGe3", "space_group": "P4/mmm", "property": "relaxed structure and formation energy", "method": {"name": "r²SCAN", "program": "dft", "known_error": "On alloys and other crystals with few anions or none in our tests, it missed measured formation enthalpies by 0.05 eV per atom and volumes by 1.5% on average. Its competing phases and elements may have used any of our builds. Put on one zero, their energies agreed within 0.13 meV per atom in nine of ten, but about one magnetic run in fifty ended in another state."}, "notes": ["A learned potential took the relaxation's first steps, and DFT finished it. No distortion of lower symmetry was looked for, except any that an order of spins or orbitals brings, so the crystal may be unstable against one.", "The hull is built from a list of measured and predicted phases of these elements, in the same method. Most of those were relaxed by a learned potential and then loosely by DFT, which in a few left the potential's cell as it was.", "In our tests the cohesive energies of 22 transition metals missed by 0.4 eV per atom on average, and a compound carries its elements' errors in proportion.", "The states at the Fermi level are averaged over about 0.1 eV.", "A label such as Cu1 counts that element's sites, in the structure's order.", "The formation energy is relative to fcc Cu, α-Ga and diamond Ge.", "Our list of phases has no other structure of this formula, so none was compared."], "values": {"formation_energy_eV_per_atom": 0.002, "energy_above_hull_meV_per_atom": 30, "cohesive_energy_eV_per_atom": 3.82, "band_gap_eV": 0.0, "states_at_fermi_level_per_eV_per_atom": 0.27, "unenhanced_sommerfeld_coefficient_mJ_per_K2_per_mol_of_atoms": 0.64, "density_g_per_cm3": 8.85, "volume_Å3_per_atom": 12.32, "magnetic_order": "none", "dimensions_of_bonding": 3, "is_polar": false, "nearest_neighbours_Å": {"Cu–Cu": 2.59, "Cu–Ga": 2.59, "Cu–Ge": 2.59}, "neighbours": {"Cu1": "8 Cu at 2.59 Å and 4 Ga at 2.59 Å [cuboctahedron]", "Cu2, Cu3 and Cu5": "4 Ge at 2.59 to 2.60 Å and 8 Cu at 2.59 to 2.60 Å [cuboctahedron]", "Cu4": "8 Cu at 2.59 Å, 2 Ga at 2.59 Å and 2 Ge at 2.59 Å [cuboctahedron]", "Ga": "12 Cu at 2.59 Å [cuboctahedron]", "Ge1 and Ge2": "12 Cu at 2.59 to 2.60 Å [cuboctahedron]"}, "shortest_distances_of_other_pairs_Å": {"Ga–Ge": 3.65, "Ga–Ga": 3.67, "Ge–Ge": 3.67}, "lowest_mixture_of_other_formulas": [{"formula": "Cu", "share_of_atoms": 0.438}, {"formula": "Cu5Ga", "space_group": "P-62m", "share_of_atoms": 0.375, "formation_energy_eV_per_atom": -0.075, "structure_is_by_analogy": true}, {"formula": "Ge", "share_of_atoms": 0.188}], "energy_above_that_mixture_meV_per_atom": 30}, "structure": {"cell": {"a": 3.665, "c": 14.671}, "sites": [["Cu", "1a", 0, 0, 0], ["Cu", "1b", 0, 0, 0.5], ["Cu", "2g", 0, 0, 0.2495], ["Cu", "4i", 0, 0.5, 0.1243], ["Cu", "4i", 0, 0.5, 0.3743], ["Ga", "1c", 0.5, 0.5, 0], ["Ge", "1d", 0.5, 0.5, 0.5], ["Ge", "2h", 0.5, 0.5, 0.249]], "relaxed_in": "r²SCAN", "before_relaxation": {"source": "a calculated one from the Alexandria database", "space_group": "P4/mmm", "cell": {"a": 3.737, "c": 14.688}, "sites": [["Cu", "1a", 0, 0, 0], ["Cu", "1b", 0, 0, 0.5], ["Cu", "2g", 0, 0, 0.249], ["Cu", "4i", 0, 0.5, 0.1244], ["Cu", "4i", 0, 0.5, 0.3741], ["Ga", "1c", 0.5, 0.5, 0], ["Ge", "1d", 0.5, 0.5, 0.5], ["Ge", "2h", 0.5, 0.5, 0.2488]]}}, "notes_on_the_results": {"notes": ["The relaxed crystal is itself among the listed phases, one from Alexandria.", "No lower state came from starting with parallel spins."]}, "run_times": {"relaxation_and_ground_state": ["The learned potential PET-MAD, first guess at the structure, which DFT may not use (16 atoms): 15 s on 4 vCPUs (AMD EPYC).", "r²SCAN single point, 4 runs (16 atoms): from 11 s (196 k-points, light settings) to 21 s (196 k-points, spin-polarised, light settings) on 4 vCPUs (AMD EPYC), summing to 63 s.", "r²SCAN single point (16 atoms, 1,014 k-points): 14 s on 16 vCPUs (AMD EPYC).", "r²SCAN relaxation, 2 runs (16 atoms): 10 s (196 k-points, 4 steps) and 27 s (1,014 k-points, 5 steps) on 16 vCPUs (AMD EPYC).", "r²SCAN single point with band energies (16 atoms, 256 k-points, bands at 123 k-points): 46 s on 16 vCPUs (Intel Xeon).", "Together these used 31 vCPU-minutes."]}}